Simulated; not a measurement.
{"formula": "GeO2", "space_group": "P4_2/mnm", "property": "band gap", "method": {"name": "HSE06, without phonons or spin–orbit coupling, but for the values that name the coupling", "program": "dft", "known_error": "In our tests on 31 oxides and halides of Zn, Cd, Ga, In, Ge, Sn or Sb, HSE06's gap was nearly always narrower than the measured one, by 0.55 eV on average."}, "values": {"band_gap_eV": 3.74, "gap_type": "direct", "valence_top_at": "Γ", "conduction_bottom_at": "Γ", "least_direct_gap_eV": 3.74, "band_gap_with_spin_orbit_eV": 3.75}, "measured": ["The measured band gap is 4.68 eV, at 10 K, by optical absorption, taken here to be of the form with space group P4_2/mnm (quoted by Niedermeier et al., arXiv:2011.08928, 2020).", "A measured gap includes the effects of vibrations and of spin–orbit coupling, which usually narrow it, and an optical one is lower again by the exciton's binding. Where the gap is indirect, a value that isn't said to be direct or indirect may be the lowest direct gap.", "Measured: band gap 4.68 eV (rutile).", "Measured: band gap 4.6 eV (rutile, single crystal, spectroscopic ellipsometry).", "Measured: band gap 4.68 eV (rutile, 10 K, optical absorption).", "Measured: optical gap 5.35 eV (rutile, direct-allowed transition)."], "structure": {"cell": {"a": 4.411, "c": 2.87}, "sites": [["Ge", "2a", 0, 0, 0], ["O", "4f", 0.306, 0.306, 0]], "relaxed_in": "r²SCAN", "starting_structure": "a measured one from the Crystallography Open Database"}, "ground_state": {"method": "r²SCAN", "program": "dft", "energy_above_hull_meV_per_atom": 0, "band_gap_eV": 2.51, "magnetic_order": "none"}, "notes_on_the_results": {"notes": ["The gap with spin–orbit coupling is HSE06's, plus the 0.01 eV that the coupling adds to the gap in r²SCAN on this structure."]}, "run_times": {"this_property": ["HSE06 single point (6 atoms, 200 k-points): 5 s on 16 vCPUs (AMD EPYC).", "r²SCAN+SOC single point with band energies (6 atoms, 160 k-points, with a search for the band edges): 6 s on 16 vCPUs (AMD EPYC).", "Together these used 2.9 vCPU-minutes.", "Of these, the runs added for a study of the band edges with spin–orbit coupling used 96 vCPU-seconds."]}}